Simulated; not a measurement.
{"formula": "Mn3VBr8", "space_group": "R-3m", "property": "orbital make-up of the electronic states", "method": {"name": "r²SCAN+U+rVV10 (U = 1.7 eV on Mn and 1 eV on V), with Löwdin's projections of the states", "program": "our DFT code", "known_error": "In our tests on eleven compounds of Cr to Ni, VASP's U, which acts on other orbitals than our DFT code's, gave the d states 1 to 9 points more of the valence edge, in one made the lowest empty state another band's, and moved the d states' centre up by up to 0.4 eV and the anion's p down by up to 0.6 in the five where those were compared, while another choice of orbitals often changes a share by 10 to 60% of itself."}, "notes": ["Our DFT code projects the states on free atoms' orbitals, made orthogonal by Löwdin's method, and our own script averages over energy, so counts and shares are approximate.", "A shell's centre is the mean energy of the middle 80% of its filled states, over all its element's atoms, and its marks are the means around their 10% and 90% points. Its count includes its share of the bonds, so a formally empty shell has one too.", "Energies are from the valence-band top, and states are counted down to −12 eV, or −17 for V 3d and Br 4p. A shell may have gaps between its marks, so its centre is a mean and needn't be a level. Weight in a distant band can pull a mark far out, and the centre too.", "The U lowers the filled states of the shell that it acts on and raises the empty ones, so these figures depend on its size.", "The shares of the highest filled and the lowest empty state are means over any states that are degenerate with them. Those within 0.3 eV can differ, since a flatter band nearby can outweigh that state.", "The rest of the states lies in shells that aren't named, such as most elements' outer s, or in no orbital, as between the atoms. Most metals' empty p shells aren't projected on, so their neighbours' counts and shares take in part of that weight.", "These states are calculated without spin–orbit coupling, which would split Br 4p.", "The remaining notes are on the crystal's structure and ground state.", "In our tests on five chlorides and bromides, the gap in r²SCAN with a U was up to 1.5 eV too narrow.", "r²SCAN+U+rVV10 can choose the wrong magnetic order, or give one to a crystal that really has none."], "structure": {"cell": {"a": 7.67, "c": 18.798}, "sites": [["Mn", "9d", 0.5, 0, 0.5], ["V", "3b", 0, 0, 0.5], ["Br", "6c", 0, 0, 0.2475], ["Br", "18h", 0.1645, 0.8355, 0.5805]], "relaxed_in": "r²SCAN+U+rVV10 (U = 1.7 eV on Mn and 1 eV on V)", "starting_structure": "a guess, made by putting other elements into another crystal's structure, and relaxing or resizing it with learned potentials"}, "values": {"filled_shells": {"Mn 3d": {"electrons_per_atom": 5.2, "centre_eV": -3.9, "lower_mark_eV": -4.9, "upper_mark_eV": -1.8}, "V 3d": {"electrons_per_atom": 3.7, "centre_eV": -0.69, "lower_mark_eV": -3.5, "upper_mark_eV": 0.0}, "Br 4p": {"electrons_per_atom": 5.5, "centre_eV": -2.96, "lower_mark_eV": -4.6, "upper_mark_eV": -1.4}}, "shares_within_0.3_eV_of_the_valence_band_top_percent": {"V 3d": 86, "Br 4p": 12, "Mn 3d": 1, "the rest": 1}, "shares_within_0.3_eV_of_the_conduction_band_bottom_percent": {"Mn 3d": 65, "V 3d": 23, "Br 4p": 4, "the rest": 8}, "shares_of_the_highest_filled_state_percent": {"V 3d": 84, "Br 4p": 15, "the rest": 1}, "shares_of_the_lowest_empty_state_percent": {"Mn 3d": 87, "V 3d": 2, "Br 4p": 1, "the rest": 10}}, "ground_state": {"method": "r²SCAN+U+rVV10", "program": "our DFT code", "energy_above_hull_meV_per_atom": 0, "magnetic_order": "antiferromagnetic"}, "run_times": {"this_property": ["Our DFT code, r²SCAN+U+rVV10 single point with density of states (24 atoms, 4×4×4 k-mesh, 9×9×9 k-mesh for the density of states, spin-polarised): 3.0 min on 16 vCPUs (Intel Xeon)."]}}